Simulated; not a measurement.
{"formula": "Mg2GaSbN4", "space_group": "Pmn2_1", "property": "Bader charges", "method": {"name": "r²SCAN, with Bader's analysis of the density", "program": "our DFT code", "known_error": "In our tests on over 100 crystals, our DFT code's and VASP's mean charges of an element differed by 0.01 e in the median, and by about 0.3 e at most, in perchlorates, where our DFT code's match a calculation with all the electrons."}, "notes": ["A Bader charge is not an oxidation state: in a salt it's usually smaller, and in an alloy it also counts how the atoms share the space.", "Our own script averages the atoms' charges, and gives any maximum of the density on a bond between two like atoms of a non-metal or metalloid to those atoms.", "The values leave out spin–orbit coupling.", "The remaining notes are on the crystal's structure and ground state.", "The gap in r²SCAN is typically 20 to 30% too narrow, by our tests."], "structure": {"cell": {"a": 6.55, "b": 5.872, "c": 5.339}, "sites": [["Mg", "4b", 0.2497, 0.1658, 0], ["Ga", "2a", 0, 0.3377, 0.4948], ["Sb", "2a", 0, 0.6579, 0.9945], ["N", "2a", 0, 0.3436, 0.1298], ["N", "2a", 0, 0.6499, 0.6211], ["N", "4b", 0.2482, 0.1757, 0.6062]], "relaxed_in": "r²SCAN", "starting_structure": "a calculated one from the Alexandria database"}, "values": {"mean_charges_e": {"Mg": 1.7, "Ga": 1.65, "Sb": 2.32, "N": -1.84}, "mean_basin_volumes_Å3": {"Mg": 5.3, "Ga": 9.7, "Sb": 13.6, "N": 17.2}}, "ground_state": {"method": "r²SCAN", "program": "our DFT code", "energy_above_hull_meV_per_atom": 3, "magnetic_order": "none"}, "run_times": {"this_property": ["Our DFT code, r²SCAN single point with Bader charges (16 atoms, 200 k-points): 29 s on 4 vCPUs (AMD EPYC)."]}}